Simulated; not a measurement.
{"formula": "C12H30CdI10N6O6", "space_group": "P-1", "property": "relaxed structure and formation energy", "method": {"name": "r²SCAN+rVV10", "program": "dft", "known_error": "On molecular and organic crystals with hydrogen in our tests, none with a Hubbard U, it put 14 formation energies 0.1 eV per atom below their measured enthalpies, and made volumes 5% too small, on average. Its competing phases and elements may have used any of our builds. Put on one zero, their energies agreed within 0.13 meV per atom in nine of ten, but about one magnetic run in fifty ended in another state."}, "notes": ["The values with spin–orbit coupling rest on a further run, with no atom moved. All the others leave it out.", "The hull is built from a list of measured and predicted phases of these elements, in the same method. Most of those were relaxed by a learned potential and then loosely by DFT, which in a few left the potential's cell as it was.", "The formation energy leaves out zero-point energy, which matters with so much hydrogen, and in our tests those of compounds rich in N–H bonds lay 0.06 to 0.19 eV per atom below their measured enthalpies.", "The cohesive energy is relative to free atoms, and not to free molecules.", "An organic compound can lie far above the hull and still keep, since its bonds change only over high barriers.", "The groups are judged by their atoms' distances, and leave out bonds to metals.", "A label such as N1 counts that element's sites, in the structure's order.", "The formation energy is relative to N₂ molecules, H₂ molecules, hcp Cd, graphite, O₂ molecules and solid I₂.", "Our list of phases has no other structure of this formula, so none was compared.", "With spin–orbit coupling a gap in r²SCAN+rVV10 is usually too narrow, so it needn't be nearer the real one than the gap without."], "caution": "Some of these results are doubtful; see the notes after them.", "values": {"formation_energy_eV_per_atom": -0.429, "energy_above_hull_meV_per_atom": 126, "cohesive_energy_eV_per_atom": 3.88, "band_gap_eV": 1.71, "gap_is_direct": false, "least_direct_gap_eV": 1.81, "density_g_per_cm3": 3.06, "volume_Å3_per_atom": 14.48, "magnetic_order": "none", "formation_energy_with_spin_orbit_eV_per_atom": -0.427, "band_gap_with_spin_orbit_eV": 1.51, "least_direct_gap_with_spin_orbit_eV": 1.61, "covalent_groups_of_non_metals_per_formula_unit": {"C2H5NO": 6, "I3": 2, "I2": 2}, "dimensions_of_bonding": 0, "is_polar": false, "nearest_neighbours_Å": {"N–H": 1.01, "H–C": 1.09, "C–O": 1.26, "Cd–O": 2.27, "I–I": 2.78}, "neighbours": {"N1, N2 and N3": "2 H at 1.01 to 1.02 Å (119 to 120° apart) and 1 C at 1.32 Å", "H1 and H8": "1 N at 1.01 Å, facing 1 I at 3.11 to 3.16 Å (N–H···I 128 to 145°)", "H2, H3, H5, H7, H9, H10, H11, H13 and H15": "1 C at 1.09 Å", "H4 and H12": "1 N at 1.02 Å, facing 1 O at 1.84 to 1.91 Å (N–H···O 159 to 172°)", "H6 and H14": "1 N at 1.02 Å, facing 1 O at 2.00 to 2.04 Å (N–H···O 153 to 154°)", "Cd": "6 O (2 at 2.27 and 4 at 2.29 Å) [CdO₆ octahedron, angles 86 to 94°]", "C1, C3 and C5": "1 O at 1.26 to 1.27 Å, 1 N at 1.32 Å (O–C–N 122°) and 1 C at 1.49 Å", "C2, C4 and C6": "3 H at 1.09 Å and 1 C at 1.49 Å", "O1, O2 and O3": "1 C at 1.26 to 1.27 Å and 1 Cd at 2.27 to 2.29 Å (C–O–Cd 125 to 133°)", "I1 and I2": "2 I at 2.92 to 2.93 Å (180° apart)", "I3": "2 I at 2.93 and 3.39 Å (81° apart)", "I4 and I5": "2 I (1 at 2.78 and 1 at 3.34 to 3.39 Å) (171 to 174° apart)", "I6": "2 I at 2.92 and 3.34 Å (116° apart)"}, "lowest_mixture_of_other_formulas": [{"formula": "NH4I", "space_group": "P4/nmm", "share_of_atoms": 0.462, "formation_energy_eV_per_atom": -0.499, "structure_is_from": "the Materials Project"}, {"formula": "C", "share_of_atoms": 0.162}, {"formula": "H2O", "space_group": "R-3", "share_of_atoms": 0.139, "formation_energy_eV_per_atom": -1.067, "structure_is_from": "the Materials Project"}, {"formula": "NH4I3", "space_group": "Pnma", "share_of_atoms": 0.123, "formation_energy_eV_per_atom": -0.387, "structure_is_from": "the Materials Project"}, {"formula": "CO2", "space_group": "Pa-3", "share_of_atoms": 0.069, "formation_energy_eV_per_atom": -1.384, "structure_is_from": "the Materials Project"}, {"formula": "CdI2", "space_group": "P6_3mc", "share_of_atoms": 0.046, "formation_energy_eV_per_atom": -0.71, "structure_is_from": "the Materials Project"}], "energy_above_that_mixture_meV_per_atom": 126}, "structure": {"cell": {"a": 7.461, "b": 11.9, "c": 12.228, "alpha": 65.61, "beta": 82.36, "gamma": 72.14}, "sites": [["N", "2i", 0.0352, 0.7233, 0.2661], ["N", "2i", 0.1402, 0.8271, 0.8166], ["N", "2i", 0.4995, 0.1073, 0.0504], ["H", "2i", 0.0588, 0.637, 0.3359], ["H", "2i", 0.057, 0.6161, 0.8713], ["H", "2i", -0.0323, 0.3954, 0.9778], ["H", "2i", 0.1365, 0.7409, 0.2013], ["H", "2i", 0.1685, 0.3284, 0.0701], ["H", "2i", 0.1582, 0.9157, 0.7912], ["H", "2i", 0.2296, 0.3086, 0.5758], ["H", "2i", 0.2197, 0.7685, 0.777], ["H", "2i", 0.2211, 0.1632, 0.572], ["H", "2i", 0.2863, 0.2638, 0.8722], ["H", "2i", 0.3919, 0.1593, 0.6602], ["H", "2i", 0.3593, 0.1145, 0.0612], ["H", "2i", 0.4302, 0.3691, 0.8355], ["H", "2i", 0.409, 0.957, 0.8827], ["H", "2i", 0.4774, 0.26, 0.7666], ["Cd", "1a", 0, 0, 0], ["C", "2i", 0.0067, 0.7934, 0.8953], ["C", "2i", 0.0189, 0.3367, 0.0697], ["C", "2i", 0.1151, 0.1827, 0.7333], ["C", "2i", 0.2472, 0.2068, 0.6294], ["C", "2i", 0.4344, 0.8225, 0.0527], ["C", "2i", 0.4292, 0.2722, 0.8504], ["O", "2i", 0.0964, 0.1331, 0.0568], ["O", "2i", 0.1488, 0.0725, 0.8182], ["O", "2i", 0.2612, 0.8324, 0.0705], ["I", "1e", 0.5, 0.5, 0], ["I", "1h", 0.5, 0.5, 0.5], ["I", "2i", 0.1357, 0.5827, 0.6091], ["I", "2i", 0.2188, 0.8728, 0.4559], ["I", "2i", 0.3108, 0.1049, 0.3486], ["I", "2i", 0.3768, 0.3958, 0.2501]], "relaxed_in": "r²SCAN+rVV10", "before_relaxation": {"source": "a measured one from the Crystallography Open Database", "space_group": "P-1", "cell": {"a": 7.666, "b": 11.982, "c": 12.426, "alpha": 65.75, "beta": 80.79, "gamma": 72.25}, "sites": [["N", "2i", 0.0426, 0.7224, 0.2721], ["N", "2i", 0.1405, 0.8297, 0.81], ["N", "2i", 0.4973, 0.1037, 0.0517], ["H", "2i", 0.0554, 0.6528, 0.3337], ["H", "2i", 0.0688, 0.6058, 0.9171], ["H", "2i", 0.0742, 0.3612, 0.9879], ["H", "2i", 0.1279, 0.731, 0.2175], ["H", "2i", 0.1342, 0.3183, 0.1168], ["H", "2i", 0.1527, 0.9049, 0.7888], ["H", "2i", 0.2036, 0.2964, 0.5831], ["H", "2i", 0.2086, 0.7799, 0.7769], ["H", "2i", 0.2121, 0.1633, 0.5848], ["H", "2i", 0.3378, 0.2271, 0.8724], ["H", "2i", 0.3573, 0.1765, 0.6513], ["H", "2i", 0.3798, 0.1197, 0.0594], ["H", "2i", 0.4011, 0.3425, 0.8658], ["H", "2i", 0.4362, 0.9564, 0.8924], ["H", "2i", 0.4968, 0.2698, 0.7831], ["Cd", "1a", 0, 0, 0], ["C", "2i", 0.013, 0.7894, 0.8958], ["C", "2i", 0.036, 0.3318, 0.0699], ["C", "2i", 0.11, 0.1825, 0.7387], ["C", "2i", 0.232, 0.2068, 0.6298], ["C", "2i", 0.4225, 0.8269, 0.0483], ["C", "2i", 0.4412, 0.261, 0.8601], ["O", "2i", 0.0885, 0.1413, 0.054], ["O", "2i", 0.1476, 0.078, 0.8213], ["O", "2i", 0.2539, 0.8459, 0.0639], ["I", "1e", 0.5, 0.5, 0], ["I", "1h", 0.5, 0.5, 0.5], ["I", "2i", 0.1445, 0.5759, 0.614], ["I", "2i", 0.2302, 0.8709, 0.4622], ["I", "2i", 0.3087, 0.1015, 0.3541], ["I", "2i", 0.3748, 0.4003, 0.2461]]}}, "measured": ["Measured at an unlisted temperature: a = 7.666 Å, b = 11.982 Å, c = 12.426 Å, α = 65.75°, β = 80.79° and γ = 72.25° (Acta Crystallographica E, 2005; COD 2207253). The relaxed volume is 5.0% smaller. In the measured cell, the relaxed fractional coordinates put every atom but H within 0.16 Å of its measured place, and every H within 0.80 Å. A measured place of H is often rough, above all where it was found with X-rays, which hardly see H and put it too near the atom that it is bonded to. One C atom's nearest O in the measured crystal lies at 1.23 Å, and in the relaxed one those two lie 1.27 Å apart. Either the calculation or the measurement may be at fault, since published coordinates are often much less sure than the cell."], "notes_on_the_results": {"notes": ["DFT reaches this structure both by itself and after a learned potential has taken the relaxation's first steps. No distortion of lower symmetry was looked for, except any that an order of spins or orbitals brings, so the crystal may be unstable against one.", "The strongest bonds, judged by their lengths, form separate CdC₁₂O₆N₆H₃₀, I₇ and I₃ groups, and the shortest contact between those is H–O at 1.91 Å. That joins two of one kind of part, and not parts of different kinds. Between atoms other than H it is N–O at 2.92 Å.", "No moments survive from a start with parallel spins.", "The band gap is indirect, from a point near k = (0.02, 0.07, 0.37) to a point near k = (−0.29, 0.24, 0.44). The least direct gap lies at a point near k = (0.15, 0.06, 0.38). Here k is in the reciprocal axes of the conventional cell.", "Its band edges weren't searched for again with spin–orbit coupling, so its gap with that may be too wide.", "In our tests on crystals of molecules, so narrow a gap in r²SCAN+rVV10 was typically 25 to 40% narrower than HSE06's, which may itself be too narrow."]}, "run_times": {"relaxation_and_ground_state": ["The learned potential PET-MAD, first guess at the structure, which DFT may not use (65 atoms): 45 s on 4 vCPUs (AMD EPYC).", "r²SCAN+rVV10 single point, 3 runs (65 atoms, 12 k-points): from 6 s to 13 s (spin-polarised) on 16 vCPUs (AMD EPYC), summing to 31 s.", "r²SCAN+rVV10 relaxation, 4 runs (65 atoms): from 16 s (12 k-points, 4 steps) to 37 s (12 k-points, 14 steps) on 16 vCPUs (AMD EPYC), summing to 1.7 min.", "r²SCAN+rVV10 single point with band energies, 3 runs (65 atoms, 12 k-points): from 30 s (bands at 67 k-points) to 80 s (bands at 83 k-points) on 16 vCPUs, summing to 2.4 min.", "r²SCAN+rVV10+SOC single point with band energies (65 atoms, 12 k-points, bands at 16 k-points): 34 s on 16 vCPUs (AMD EPYC).", "Together these used 85 vCPU-minutes."]}}